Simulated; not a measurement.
{"material": "amorphous Al₇₈Sr₂₂ oxide", "family": "silicate glasses and oxynitrides", "design": {"base": "Al", "second": "Sr", "second_percent": 22, "third": null, "third_percent": 0, "fourth": null, "fourth_percent": 0, "nitrogen": 0}, "nominal_atomic_percent": {"Al": 32.64, "O": 58.16, "Sr": 9.21}, "method": "One cell of this glass, which learned potentials quenched from the melt and DFT then relaxed. One cell's values scatter about the glass's. Springs kept the hot anions from pairing. So fast a quench leaves more disorder than a real glass has, and the composition may really crystallise or unmix. VASP then calculated the cells in r²SCAN+rVV10 at one k-point, without spin. A cell counts as relaxed if no force is over 0.15 eV/Å. A learned potential proposes how the ions follow a strain or a field, and directions in which it slides are pinned. That can leave one cell's modulus a fifth too high. The moduli are Voigt's averages, an upper bound. Neighbours are counted within 1.32 times the cation's usual distance to its three nearest anions, and their means are over the cations. The mean bond length averages each kind of bond's median. The formation energy is from the elements' crystals and molecules, whose runs had their own cutoff and k-meshes, with no correction. The electrons' responses are plain r²SCAN's. The spectrum is of independent electrons on a finer mesh, with the empty bands raised by HSE06's shift. Tauc's line is fitted where α is 30,000 to 200,000 per cm, and no gap is given where it ends well below the cells' lowest transitions. The index is at 633 nm, from ε∞ in a finite field, with that spectrum's dispersion.", "check_against_measurements": {"summary": "Against measurements on dense films and bulk glasses of oxides and oxynitrides, this method's mean error, and its root-mean-square error in a change, were: density 1% low and 5% (45 cases); Young's modulus 18% low and 21% (29 cases); index 1% high and 3% (34 cases); dielectric constant κ 3% low and 37% (76 cases); Tauc gap 13% low and 23% (31 cases, and 1 with no value). Over amorphous materials of all sorts, they were 1% high and 2% for 50 bond lengths, and 1% high and 13% for 53 coordination numbers. No formation energy or thermal conductivity was compared.", "properties": {"density": {"bar": "met", "least_change_taken_as_resolved": "12%"}, "Young's modulus": {"bar": "missed, with an error in a change of 21% (23% among films), against a bar of 11% and 64% for predicting no change", "least_change_taken_as_resolved": "26%"}, "refractive index": {"bar": "missed, with an error in a change of 4.1% among films, against a bar of 3.5% and 19% for predicting no change", "least_change_taken_as_resolved": "7%"}, "dielectric constant κ": {"bar": "missed, with an error in a change of 37% (45% among films), against a bar of 15% and 90% for predicting no change", "least_change_taken_as_resolved": "57%"}, "Tauc gap": {"bar": "missed, with an error in a change of 23%, against a bar of 9% and 39% for predicting no change", "least_change_taken_as_resolved": "26%"}, "mean bond length": {"bar": "missed, with an error in a change of 2.7% among films, against a bar of 2% and 22% for predicting no change", "least_change_taken_as_resolved": "4%"}, "mean coordination number": {"bar": "missed, with an error in a change of 13% (15% among films), against a bar of 10% and 69% for predicting no change", "least_change_taken_as_resolved": "17%"}}}, "atoms_in_the_cell": {"Al": 32, "O": 57, "Sr": 9}, "density_g_per_cm3": 3.46, "youngs_modulus_gpa": 111.285, "mean_coordination": 4.951, "mean_bond_length_angstrom": 2.052, "formation_energy_ev_per_atom": -3.261, "static_dielectric_constant": 10.752, "refractive_index": 1.68, "tauc_gap_ev": 5.421, "bulk_modulus_gpa": 95.659, "shear_modulus_gpa": 42.602, "electronic_dielectric_constant": 2.774, "hse06_gap_between_levels_at_gamma_ev": 4.798, "failures": [], "structure_from_the_learned_potential": {"cubic_cell_side_angstrom": 10.716, "positions_angstrom": {"Al": [[6.971, 9.623, 1.918], [1.804, 0.694, 1.712], [8.47, 9.339, 9.565], [10.377, 8.081, 4.99], [7.621, 9.412, 6.307], [0.353, 9.938, 10.053], [5.233, 6.277, 4.931], [2.626, 7.779, 3.998], [1.11, 5.54, 5.713], [8.687, 6.452, 10.089], [4.45, 3.161, 5.931], [4.557, 9.045, 6.279], [9.578, 8.086, 1.733], [7.689, 7.229, 3.906], [10.298, 2.079, 10.681], [1.901, 8.489, 1.012], [7.012, 3.708, 4.388], [1.939, 3.65, 1.217], [9.897, 10.574, 7.221], [7.716, 1.292, 10.709], [8.67, 3.556, 8.827], [3.019, 10.245, 8.765], [5.784, 0.724, 4.585], [0.506, 6.204, 0.468], [9.668, 3.052, 5.933], [3.563, 5.907, 10.62], [2.949, 2.118, 3.792], [4.886, 7.692, 2.046], [5.884, 1.953, 2.299], [4.776, 0.154, 0.388], [3.32, 5.058, 3.612], [4.083, 5.388, 7.41]], "O": [[9.925, 0.566, 9.924], [1.093, 2.127, 0.881], [9.585, 9.524, 5.743], [10.288, 3.237, 9.392], [6.98, 5.569, 4.442], [10.378, 6.2, 9.648], [9.821, 8.728, 10.526], [4.649, 10.543, 9.406], [4.609, 1.681, 3.456], [2.124, 6.839, 0.014], [2.124, 9.292, 10.012], [0.332, 9.696, 8.179], [0.562, 4.696, 1.31], [6.522, 8.027, 2.832], [2.367, 5.515, 6.976], [3.275, 9.01, 7.493], [8.608, 3.8, 7.105], [1.67, 1.013, 3.43], [0.414, 3.967, 5.744], [0.9, 10.046, 1.199], [7.543, 7.885, 5.484], [6.632, 3.452, 2.686], [6.035, 2.545, 5.417], [4.329, 4.65, 5.002], [8.754, 6.582, 1.124], [6.683, 0.454, 2.92], [7.843, 4.975, 9.53], [4.935, 6.679, 0.619], [4.485, 3.626, 7.614], [7.5, 2.256, 9.243], [2.008, 6.063, 4.219], [7.815, 7.707, 9.184], [10.207, 1.402, 6.414], [8.688, 9.503, 2.252], [10.626, 6.767, 6.148], [9.42, 7.378, 3.601], [3.118, 8.279, 2.333], [5.328, 9.364, 1.168], [2.725, 3.614, 2.832], [4.521, 6.25, 3.174], [3.243, 4.212, 0.209], [8.32, 10.13, 7.928], [7.42, 10.257, 10.688], [6.047, 9.158, 7.17], [8.694, 3.122, 4.436], [3.406, 0.806, 1.142], [8.857, 2.176, 1.027], [1.283, 8.693, 4.618], [4.137, 7.837, 5.036], [2.965, 2.383, 5.513], [5.938, 1.61, 0.58], [4.178, 5.971, 9.017], [5.457, 6.22, 6.698], [0.523, 7.531, 1.662], [4.505, 10.621, 5.48], [2.382, 0.961, 8.115], [7.248, 0.191, 5.459]], "Sr": [[1.951, 0.09, 5.862], [7.936, 6.138, 7.056], [6.14, 0.917, 7.68], [5.417, 8.108, 9.303], [1.329, 7.45, 8.244], [9.013, 4.36, 2.191], [5.618, 3.883, 9.961], [9.159, 0.567, 3.821], [1.623, 3.1, 7.867]]}}, "structure_relaxed_by_dft": {"cubic_cell_side_angstrom": 10.716, "positions_angstrom": {"Al": [[6.971, 9.621, 1.92], [1.803, 0.685, 1.713], [8.473, 9.339, 9.564], [10.377, 8.085, 4.989], [7.616, 9.414, 6.304], [0.352, 9.941, 10.058], [5.235, 6.278, 4.929], [2.625, 7.78, 3.997], [1.112, 5.544, 5.712], [8.69, 6.446, 10.085], [4.45, 3.163, 5.926], [4.553, 9.043, 6.272], [9.578, 8.09, 1.722], [7.693, 7.229, 3.905], [10.295, 2.077, 10.686], [1.903, 8.484, 1.015], [7.016, 3.705, 4.388], [1.937, 3.64, 1.217], [9.889, 10.575, 7.219], [7.718, 1.277, 10.708], [8.666, 3.545, 8.823], [3.017, 10.24, 8.772], [5.779, 0.721, 4.577], [0.521, 6.201, 0.466], [9.668, 3.054, 5.932], [3.569, 5.908, 10.619], [2.951, 2.117, 3.792], [4.89, 7.692, 2.048], [5.884, 1.957, 2.291], [4.774, 0.146, 0.39], [3.323, 5.057, 3.608], [4.084, 5.397, 7.405]], "O": [[9.907, 0.561, 9.939], [1.091, 2.117, 0.882], [9.585, 9.526, 5.743], [10.285, 3.226, 9.388], [6.984, 5.568, 4.441], [10.384, 6.195, 9.651], [9.823, 8.726, 10.528], [4.649, 10.528, 9.409], [4.614, 1.693, 3.459], [2.134, 6.846, 0.015], [2.125, 9.286, 10.013], [0.332, 9.709, 8.184], [0.563, 4.692, 1.304], [6.523, 8.027, 2.836], [2.368, 5.53, 6.977], [3.269, 9.019, 7.486], [8.603, 3.795, 7.103], [1.666, 1.014, 3.429], [0.415, 3.97, 5.758], [0.899, 10.039, 1.195], [7.539, 7.888, 5.48], [6.64, 3.45, 2.686], [6.038, 2.548, 5.415], [4.323, 4.656, 5.008], [8.737, 6.591, 1.121], [6.677, 0.452, 2.915], [7.848, 4.968, 9.527], [4.935, 6.688, 0.616], [4.479, 3.631, 7.61], [7.5, 2.248, 9.244], [2.007, 6.063, 4.216], [7.826, 7.703, 9.174], [10.201, 1.403, 6.409], [8.69, 9.502, 2.257], [10.629, 6.774, 6.149], [9.424, 7.379, 3.605], [3.122, 8.279, 2.336], [5.325, 9.363, 1.179], [2.715, 3.614, 2.835], [4.526, 6.248, 3.173], [3.232, 4.213, 0.201], [8.315, 10.126, 7.926], [7.419, 10.243, 10.694], [6.042, 9.164, 7.167], [8.7, 3.116, 4.434], [3.407, 0.806, 1.148], [8.85, 2.181, 1.027], [1.284, 8.699, 4.619], [4.132, 7.832, 5.038], [2.965, 2.379, 5.515], [5.938, 1.597, 0.575], [4.189, 5.964, 9.017], [5.46, 6.228, 6.697], [0.523, 7.526, 1.66], [4.498, 10.614, 5.467], [2.39, 0.969, 8.132], [7.242, 0.192, 5.454]], "Sr": [[1.943, 0.097, 5.875], [7.937, 6.142, 7.06], [6.13, 0.92, 7.676], [5.428, 8.099, 9.296], [1.324, 7.459, 8.239], [9.013, 4.371, 2.197], [5.611, 3.88, 9.945], [9.164, 0.574, 3.821], [1.637, 3.114, 7.879]]}}, "run_times": ["melt and quench on the learned potential PET-MAD-S 1.6 (with VASP's single points, to correct its pressure), 6 runs (98 atoms): 5,606 to 5,903 s each on 4 vCPUs (AMD EPYC).", "r²SCAN+rVV10 relaxation in VASP, 6 runs (98 atoms): 176 to 926 s each on 16 vCPUs (AMD EPYC, Intel Xeon).", "r²SCAN response to a field in VASP, 4 runs (98 atoms): 698 to 1,545 s each on 16 vCPUs (AMD EPYC, Intel Xeon).", "r²SCAN+rVV10 force constants in VASP, 4 runs (98 atoms): 360 to 786 s each on 16 vCPUs (AMD EPYC, Intel Xeon).", "r²SCAN+rVV10 elastic constants in VASP, 6 runs (98 atoms): 503 to 1,112 s each on 16 vCPUs (AMD EPYC, Intel Xeon).", "HSE06 levels in VASP, 4 runs (98 atoms): 132 to 180 s each on 16 vCPUs (AMD EPYC).", "r²SCAN optical spectrum in VASP, 4 runs (98 atoms): 473 to 652 s each on 16 vCPUs (AMD EPYC, Intel Xeon)."]}